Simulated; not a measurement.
{"formula": "LiBF4·H2O", "space_group": "Pnna", "property": "electric field gradients and quadrupole couplings", "method": {"name": "r²SCAN", "program": "dft", "known_error": "In our tests on 74 crystals, 83 quadrupole couplings of various elements lay typically 10% from the measured ones, and within 25% four times in five, though small ones can be far off."}, "notes": ["The gradients are for atoms at rest. Vzz is the tensor's principal value of largest size. A coupling is the size of eQVzz/h, for the isotope's tabulated quadrupole moment Q (Stone, IAEA, INDC(NDS)-0833, 2021). A site's number counts its element's sites in the structure's order.", "Our tests had no ²H. Where water or a CH₃, NH₃ or NH₄ group turns, a measured coupling is an average, and can be far smaller.", "The remaining notes are on the crystal's structure and ground state.", "The gap in r²SCAN is typically 20 to 30% too narrow, by our tests."], "caution": "Some of these results are doubtful; see the notes after them.", "values": {"sites": {"Li1": {"Vzz_1e21_V_per_m2": -0.133, "asymmetry": 0.14, "isotope": "7Li", "quadrupole_coupling_size_MHz": 0.128, "highest_NQR_line_MHz": 0.064}, "Li2": {"Vzz_1e21_V_per_m2": -0.147, "asymmetry": 0.01, "isotope": "7Li", "quadrupole_coupling_size_MHz": 0.142, "highest_NQR_line_MHz": 0.071}, "H1": {"Vzz_1e21_V_per_m2": 4.02, "asymmetry": 0.1, "isotope": "2H", "quadrupole_coupling_size_MHz": 0.278, "highest_NQR_line_MHz": 0.215}, "H2": {"Vzz_1e21_V_per_m2": 4.1, "asymmetry": 0.09, "isotope": "2H", "quadrupole_coupling_size_MHz": 0.283, "highest_NQR_line_MHz": 0.219}, "B": {"Vzz_1e21_V_per_m2": -0.071, "asymmetry": 0.98, "isotope": "11B", "quadrupole_coupling_size_MHz": 0.07, "highest_NQR_line_MHz": 0.04}, "O": {"Vzz_1e21_V_per_m2": -14.5, "asymmetry": 0.81, "isotope": "17O", "quadrupole_coupling_size_MHz": 9.01, "highest_NQR_line_MHz": 2.46}, "F1": {"Vzz_1e21_V_per_m2": 14.8, "asymmetry": 0.08}, "F2": {"Vzz_1e21_V_per_m2": 14.9, "asymmetry": 0.05}, "F3": {"Vzz_1e21_V_per_m2": 14.6, "asymmetry": 0.16}, "F4": {"Vzz_1e21_V_per_m2": 14.8, "asymmetry": 0.11}}}, "structure": {"cell": {"a": 10.081, "b": 13.215, "c": 5.045}, "sites": [["Li", "4c", 0.25, 0, 0.0344], ["Li", "4d", 0.1315, 0.25, 0.25], ["H", "8e", 0.0314, 0.0999, 0.0305], ["H", "8e", 0.1234, 0.1465, 0.8222], ["B", "8e", 0.1284, 0.6252, 0.982], ["O", "8e", 0.1213, 0.1239, 0.0046], ["F", "8e", 0.0144, 0.6854, 0.9909], ["F", "8e", 0.127, 0.5573, 0.1945], ["F", "8e", 0.1302, 0.5713, 0.7416], ["F", "8e", 0.2419, 0.6862, 0.9959]], "relaxed_in": "r²SCAN", "starting_structure": "a calculated one from the Materials Project"}, "ground_state": {"method": "r²SCAN", "program": "dft", "energy_above_hull_meV_per_atom": 0, "magnetic_order": "none"}, "notes_on_the_results": {"notes": ["By Löwdin's projections, B's p orbital along the axis of Vzz holds 0.51 electrons, and the two across it 0.51 each on average. These counts move charge from anions to cations, so they compare only between sites with like neighbours, and to about 0.03 electron. In our tests an imbalance of under 0.2 electron followed the gradient poorly.", "Where the asymmetry is near 1, Vzz's sign and axis say little."]}, "run_times": {"this_property": ["r²SCAN single point with electric field gradients (72 atoms, 60 k-points): 13 s on 16 vCPUs (AMD EPYC).", "r²SCAN single point (72 atoms, 60 k-points): 29 s on 16 vCPUs (AMD EPYC).", "Together these used 11 vCPU-minutes."]}}